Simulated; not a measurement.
{"property": "capture of carriers at a defect's level", "host": "zinc-blende GaSb", "formula": "GaSb", "space_group": "F-43m", "defect": "Sb on a site of Ga", "symbol": "Sb_Ga", "level": "(+2/+1)", "series": ["Capture at the levels of Sb_Ga in zinc-blende GaSb", "Capture at the (+2/+1) level of Sb_Ga in zinc-blende GaSb, alone and with a neighbouring defect", "Capture at the (+2/+1) level of defects on a site of Ga in zinc-blende GaSb", "Capture at the (+2/+1) level of Sb on a cation's site, in several hosts"], "method": "Every value is calculated by DFT, and not measured, in our plane-wave PAW DFT code. Each is under its method's name: the screened hybrid HSE06; DD-r²SCAN, which is r²SCAN with a share of 1/ε∞ = 0.072 of unscreened exact exchange; the middle-range hybrid HISS; or plain r²SCAN, whose gap is too narrow. The cell has 216 sites, on r²SCAN's lattice, with one mean-value k-point and smooth cutoffs centred on 300 eV (HSE06 and HISS) and 360 eV (DD-r²SCAN and r²SCAN). The defect's runs and the band edges take large frozen cores for Sb. Each charge's start came from a search of many sites, shapes and spins in r²SCAN and HSE06. HSE06 relaxed those starts. To find two states that a downhill path joins, one charge's structure is then given the other charge and relaxed. Each method relaxed both states at those spins, and followed each along the line through the minima, with closed shells kept unpolarised. Lower electronic states were searched for at both minima's structures, and not at the other points. The points take a looser SCF tolerance than the default, which moved a test's energy by under 0.2 meV. Where the carrier leaves its orbital on the defect, the difference of the two curves is extended as a straight line. Levels have Kumagai and Oba's correction (Phys. Rev. B 89, 195205), and count from that method's own band edges. The ions beyond the cell are added, as a second vibration that a point charge displaces, to the relaxation energies, Huang–Rhys factors, light, barriers and cross-sections. Cross-sections follow Alkauskas, Yan and Van de Walle (Phys. Rev. B 90, 075202), on each method's anharmonic curves. All take HSE06's electron–phonon coupling with the bands within 26 meV of the edge, uncorrected for the cell's charge, and a point charge's Sommerfeld factor at HSE06's harmonic mean mass. That analysis is by our own code. There is no spin–orbit coupling, dispersion term, vibrational entropy or narrowing of the gap by vibrations.", "lab_check": {"result": "This kind missed most of the marks that were set before it was compared with measurements. Only its levels passed. The figures are HSE06's, mostly for Si, Ge and GaN, and no gate oxide or silicon nitride was checked.", "levels": "Passed in HSE06 and DD-r²SCAN, and missed in the other two. 55 of 57 were found, and missed by 0.13 eV on average (10% of the gap), and by up to 0.67. DD-r²SCAN's missed by 0.13, HISS's by 0.18 and r²SCAN's by 0.28. Differences within a host missed by 0.14 eV, which is 90% of their mean size, though those over 0.2 eV had the right sign in 93% of pairs. The only three in oxides (Ga₂O₃ and ZnO) were all about 0.4 eV too shallow (34 to 71% of their depth). HSE06's gaps of GaN and AlN are 8% too narrow, and the other hybrids' 5 to 16% too wide. Oxides' gaps may be further off.", "relaxation_energies": "Missed. 20 were too large by 0.17 eV on average (53% of the measured mean), as an offset and not a factor, and the other hybrids' were larger still. In GaN about 0.07 eV of that comes from how the measured ones are defined. Changes within a host were good to 28%, and those over 0.1 eV had the right sign in 96% of pairs. Ten phonon energies were 37% too low, largely as they leave out the ions beyond the cell.", "light": "Missed. All 16 energies were too low, by 0.45 eV on average (17%; DD-r²SCAN's missed by 12% and HISS's by 11%) and by up to 1.3 in ZnO, though changes over 0.2 eV within a host all had the right sign. Ten widths in GaN were within 11% on average, but their order was unreliable.", "cross_sections": "Missed badly. 30 of 44 got a value. The 16 that release under three times their relaxation energy were off by a median factor of 10, and by up to 10⁵. The other 14 were off by a median factor of about 6,000, and by up to 10¹⁰ or more, nearly all too low, as were all 7 at attractive centres.", "barriers": "Missed. The cross-sections' own had a value for only 11, which missed by 0.02 eV on average, or as much as their size. Of the 16 classical barriers on the curves, 8 were under 0.1 eV, and the rest were 0.12 to 2.3 eV. So a high barrier or a small cross-section here doesn't show that the real capture is slow."}, "known_error": "A random sample, of 69 levels of 25 defects, was repeated in HSE06 in a cell about twice as large, at one k-point. In gaps over 2 eV the levels moved by 0.3% of the gap on average, the relaxation energies by 1.5% of their mean and the barriers by 5% of theirs. In narrower gaps those were 1.3%, 7% and 27%, the last mostly in a few cases. Cross-sections typically moved under twofold, but at worst by over 10⁵ (in Ge). By the later, fuller set of those repeats, about one in nine distances between the minima, and one in seven Huang–Rhys factors, moved by 10% or more. Searching 26 crossings in all coordinates changed their barriers by about 20% of their mean, and lowered 5 by over 0.1 eV. In a small cell, VASP's HSE06 repeated 172 sums of the two relaxation energies to 0.3% of their mean in the wider gaps, and to 0.5% in the narrower. In one more it ended in another electronic state, and was 55% higher. A barrier that rests on an extended curve is rough. Searching 47 defects again, with three times the random moves, found a state that was over 0.1 eV lower at 5 of their 154 stable charges (3%), all in oxides.", "definitions": "Q is the mass-weighted distance along the straight line from the higher charge's minimum (x = 0) to the lower's (x = 1). A charge's relaxation energy is its energy at the other's structure above its own minimum. Its phonon energy is from the cell's curvature along Q about that minimum, and its Huang–Rhys factor counts the phonons in its relaxation. A barrier on the curves is the least classical energy at which the two states meet, with the carrier at its band's edge. Tunnelling or a crossing off the line can make a real activation energy far lower, and a repulsive centre's field adds to it. Marcus's is (released − λ)²/4λ, for the mean relaxation energy λ, where the two are within twofold. A capture is inverted if it releases more than the final charge's relaxation energy. Light's energies are vertical ones, between the level and that band's edge. They're given where they lie in the gap and both charges keep the carrier on the defect, and don't show that it glows. A width is at half height, for a Gaussian. It takes one vibration along the line for all those in the cell, and so is narrower than they would give wherever soft and stiff ones both take part. A cross-section is for direct capture by many phonons alone, into one final structure, and is the coefficient over √(3kT/m), with the density-of-states mass. It leaves out capture through excited or hydrogen-like states, other vibrations, Auger capture and light, so a real one can be far larger. The carrier is taken to be in its band, though many oxides trap holes by themselves. A host's atom between the sites, with an empty site beside it, has sometimes just swung aside by about 1 Å, with its bonds whole. A small v is a vacancy.", "notes_with_values_in_HSE06_unless_they_name_another_method": ["Some of these results are doubtful; see the notes after them."], "band_gap_eV": {"HSE06": 0.76, "DD-r²SCAN": 0.71, "HISS": 1.08, "r²SCAN": 0.42}, "level_above_valence_band_eV": {"HSE06": 0.37, "DD-r²SCAN": 0.29, "HISS": 0.52, "r²SCAN": 0.14}, "distance_between_the_minima_u½Å": {"HSE06": 1.97, "DD-r²SCAN": 2.01, "HISS": 1.97, "r²SCAN": 1.95}, "longest_move_of_an_atom_Å": {"HSE06": 0.07, "DD-r²SCAN": 0.07, "HISS": 0.08, "r²SCAN": 0.07}, "part_of_each_relaxation_energy_from_ions_beyond_the_cell_eV": 0.01, "states": [{"charge": 2, "net_spin_μB": 0, "structure_in_HSE06": "One Sb lies on a 4-fold site of Ga, with 4 Sb at 2.83 to 2.84 Å.", "relaxation_energy_eV": {"HSE06": 0.09, "DD-r²SCAN": 0.09, "HISS": 0.1, "r²SCAN": 0.08}, "phonon_energy_meV": {"HSE06": 13, "DD-r²SCAN": 13, "HISS": 14, "r²SCAN": 13}, "Huang_Rhys_factor": {"HSE06": 6.3, "DD-r²SCAN": 6.5, "HISS": 6.7, "r²SCAN": 5.9}}, {"charge": 1, "net_spin_μB": 1, "structure_in_HSE06": "One Sb lies on a 4-fold site of Ga, with 4 Sb at 2.87 to 2.89 Å.", "relaxation_energy_eV": {"HSE06": 0.09, "DD-r²SCAN": 0.09, "HISS": 0.1, "r²SCAN": 0.07}, "phonon_energy_meV": {"HSE06": 13, "DD-r²SCAN": 13, "HISS": 14, "r²SCAN": 12}, "Huang_Rhys_factor": {"HSE06": 6.3, "DD-r²SCAN": 6.4, "HISS": 6.7, "r²SCAN": 5.8}}], "electron_capture": {"reaction": "Sb_Ga(+2) + e⁻ → Sb_Ga(+1)", "centre": "attractive", "energy_released_eV": {"HSE06": 0.4, "DD-r²SCAN": 0.42, "HISS": 0.56, "r²SCAN": 0.29}, "barrier_rests_on_an_extended_curve_in": "HSE06, DD-r²SCAN, HISS and r²SCAN", "barrier_on_the_curves_eV": {"HSE06": 0.37, "DD-r²SCAN": 0.44, "HISS": 0.71, "r²SCAN": 0.16}, "Marcus's_barrier_eV": {"HSE06": 0.28, "DD-r²SCAN": 0.32, "HISS": 0.55, "r²SCAN": 0.14}, "emitted_light_eV": {"HSE06": 0.31, "DD-r²SCAN": 0.33, "HISS": 0.46, "r²SCAN": 0.21}, "its_width_at_0_K_eV": {"HSE06": 0.08, "DD-r²SCAN": 0.08, "HISS": 0.09, "r²SCAN": 0.07}, "absorbed_light_that_frees_the_carrier_eV": {"HSE06": 0.49, "DD-r²SCAN": 0.51, "HISS": 0.66, "r²SCAN": 0.37}, "doubts_on_the_cross_section": "In HSE06 the capture releases over three times its relaxation energy, where one vibration gives far too little, and other routes usually take over. An attractive centre often captures much faster through its hydrogen-like states.", "direct_multiphonon_cross_section_at_300_K_cm²": {"HSE06": 4.9e-18, "DD-r²SCAN": 8.9e-19, "HISS": 1e-21, "r²SCAN": 9.1e-16}, "its_range_among_the_hybrids_in_decades": 3.7, "in_HSE06": {"coupling_eV_per_u½Å": 0.022, "coupling_taken_at": "Sb_Ga(+1)", "Sommerfeld_factor_at_300_K": 4.2, "coefficient_at_300_K_cm³_per_s": 3.1e-10, "cross_section_cm²": {"150 K": 7.8e-20, "450 K": 5.2e-17}, "its_activation_energy_near_300_K_eV": 0.16}}, "hole_capture": {"reaction": "Sb_Ga(+1) + h⁺ → Sb_Ga(+2)", "centre": "repulsive", "energy_released_eV": {"HSE06": 0.37, "DD-r²SCAN": 0.29, "HISS": 0.52, "r²SCAN": 0.14}, "barrier_on_the_curves_eV": {"HSE06": 0.22, "DD-r²SCAN": 0.11, "HISS": 0.47, "r²SCAN": 0.01}, "Marcus's_barrier_eV": {"HSE06": 0.22, "DD-r²SCAN": 0.12, "HISS": 0.45, "r²SCAN": 0.01}, "emitted_light_eV": {"HSE06": 0.28, "DD-r²SCAN": 0.2, "HISS": 0.42, "r²SCAN": 0.06}, "its_width_at_0_K_eV": {"HSE06": 0.08, "DD-r²SCAN": 0.08, "HISS": 0.09}, "absorbed_light_that_frees_the_carrier_eV": {"HSE06": 0.45, "DD-r²SCAN": 0.37, "HISS": 0.62, "r²SCAN": 0.21}, "doubts_on_the_cross_section": "In HSE06 the capture releases over three times its relaxation energy, where one vibration gives far too little, and other routes usually take over. The coupling along the line is very weak, as it is where symmetry forbids it, so other vibrations, or a band just past the edge, may carry the capture. With the coupling at Sb_Ga(+1) instead, HSE06 gives 3.6e-23 cm².", "direct_multiphonon_cross_section_at_300_K_cm²": {"HSE06": 4e-20, "DD-r²SCAN": 9.9e-19, "HISS": 4e-23, "r²SCAN": 1.4e-17}, "its_range_among_the_hybrids_in_decades": 4.4, "in_HSE06": {"coupling_eV_per_u½Å": 0.0008, "coupling_taken_at": "Sb_Ga(+2)", "Sommerfeld_factor_at_300_K": 0.23, "coefficient_at_300_K_cm³_per_s": 6.9e-13, "cross_section_cm²": {"150 K": 5.6e-22, "450 K": 3.1e-19}, "its_activation_energy_near_300_K_eV": 0.15}}, "agreement_between_methods": {"the_level_lies": {"in the gap's lower half": "HSE06, DD-r²SCAN, HISS and r²SCAN"}, "the_lower_barrier_on_the_curves_is": {"the hole's": "HSE06, DD-r²SCAN, HISS and r²SCAN"}, "the_electron's_capture_is": {"inverted": "HSE06, DD-r²SCAN, HISS and r²SCAN"}, "the_hole's_capture_is": {"inverted": "HSE06, DD-r²SCAN, HISS and r²SCAN"}, "range_of_λ_among_the_hybrids_as_percent_of_its_mean": 12}, "atoms_in_HSE06": {"orbital_that_takes_the_carrier": "By Löwdin's projections at x = 0.5 and one k-point, which can make like atoms differ, it has 14% on Sb1 (mostly s), 14% on Sb4 (mostly p), 14% on Sb2 (mostly p), 14% on Sb3 (mostly p) and 10% on Sb5 (mostly p), and 10% on the half of the atoms that is furthest from the defect.", "bonds_and_near_distances_that_change_most_Å_from_+2_to_+1": ["Sb4–Sb1 2.835 → 2.892", "Sb2–Sb1 2.835 → 2.891", "Sb3–Sb1 2.835 → 2.892", "Sb5–Sb1 2.837 → 2.873", "Sb2–Ga2 2.690 → 2.657", "Ga1–Sb4 2.689 → 2.656"], "columns": "atom | place at x = 0, in Å from the defect's middle | move to x = 1, in Å | moments at x = 0 and 1, in μB | Bader charges likewise", "nearest_atoms": ["Sb1 | 0.00 0.00 0.00 | 0.02 -0.02 0.02 | 0.00 0.06 | 0.01 0.12", "Sb2 | 1.64 1.62 1.64 | 0.03 0.06 0.03 | 0.00 0.15 | -0.26 -0.34", "Sb3 | 1.64 -1.64 -1.62 | 0.03 -0.03 -0.06 | 0.00 0.15 | -0.26 -0.34", "Sb4 | -1.62 -1.64 1.64 | -0.06 -0.03 0.03 | 0.00 0.15 | -0.26 -0.34", "Sb5 | -1.64 1.64 -1.64 | 0.00 0.00 0.00 | 0.00 0.10 | -0.27 -0.34", "Ga1 | -3.11 0.05 3.12 | -0.01 -0.02 0.01 | 0.00 0.01 | 0.44 0.44", "Ga2 | -0.05 3.11 3.12 | 0.02 0.01 0.01 | 0.00 0.01 | 0.44 0.44"]}, "curves_in_HSE06": {"columns": "x | Q in u½Å | the cell's energy in eV above its own minimum, of Sb_Ga(+2) | of Sb_Ga(+1). Brackets mark a point that the curve leaves out, as one charge's electrons are changing their state there or before it, and a dash one that wasn't obtained.", "points": ["-5.34 | -10.50 | 2.609 | –", "-3.97 | -7.80 | 1.409 | –", "-2.64 | -5.19 | 0.609 | (1.009)", "-1.30 | -2.55 | 0.144 | 0.417", "0.00 | 0.00 | 0.000 | 0.080", "0.25 | 0.49 | 0.005 | 0.045", "0.50 | 0.98 | 0.021 | 0.020", "0.75 | 1.48 | 0.046 | 0.005", "1.00 | 1.97 | 0.082 | 0.000", "2.33 | 4.57 | 0.434 | 0.139", "3.76 | 7.39 | 1.107 | 0.596", "5.24 | 10.30 | 2.103 | 1.394", "6.82 | 13.41 | (3.391) | 2.592"]}, "host_crystal": {"primitive_cell_Å": ["3.0663 -3.0663 0.0000", "-3.0662 0.0000 -3.0659", "3.0663 3.0663 0.0000"], "supercell_matrix": [[3, 6, 3], [3, 0, 3], [3, 0, -3]], "nearest_image_Å": 18.4, "means_over_directions_in_HSE06": {"optical_permittivity": 13.98, "static_permittivity": 15.2, "mean_longitudinal_optical_phonon_meV": 29}, "masses_of_one_band_and_valley_in_HSE06": {"electron": {"density_of_states": 0.035, "harmonic_mean": 0.035}, "hole": {"density_of_states": 0.45, "harmonic_mean": 0.082}}}, "notes_on_the_results": {"notes_with_values_in_HSE06_unless_they_name_another_method": ["In this host bonds that should be equal can come out slightly unequal. "]}, "run_times": ["HSE06 relaxation and search for lower electronic states in our DFT code, 3 runs (216 atoms): 35 to 40 s each on one H100.", "HSE06 in our DFT code: both charges' relaxations, the points of both curves, and the searches for lower electronic states (216 atoms): 286 s on one H100.", "HSE06 relaxation of the perfect supercell, and band edges in the primitive cell, in our DFT code (216 atoms): 15 s on one H100.", "HSE06 electron–phonon couplings with the band edges in our DFT code (216 atoms): 262 s on one H100.", "DD-r²SCAN in our DFT code: both charges' relaxations, the points of both curves, and the searches for lower electronic states (216 atoms): 328 s on one H100.", "DD-r²SCAN relaxation of the perfect supercell, and band edges in the primitive cell, in our DFT code (216 atoms): 17 s on one H100.", "HISS in our DFT code: both charges' relaxations, the points of both curves, and the searches for lower electronic states (216 atoms): 318 s on one H100.", "HISS relaxation of the perfect supercell, and band edges in the primitive cell, in our DFT code (216 atoms): 46 s on one H100.", "r²SCAN in our DFT code: both charges' relaxations, the points of both curves, and the searches for lower electronic states (216 atoms): 2,507 s on 32 vCPUs (AMD EPYC 9755).", "r²SCAN relaxation of the perfect supercell, and band edges in the primitive cell, in our DFT code (216 atoms): 69 s on 32 vCPUs (AMD EPYC 9755)."]}